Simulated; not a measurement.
{"conductor": "NiAl (CsCl type)", "boundary": "Σ3 (111)[1-10] symmetric tilt boundary", "disorientation_deg": 60.0, "guest": "Zn in place of Al", "series": ["The resistance that guests add to the Σ3 (111)[1-10] symmetric tilt boundary of NiAl (CsCl type)", "The resistance that Zn adds to conductors' grain boundaries"], "method": "Landauer transmission at zero bias between two semi-infinite perfect crystals, from plane-wave PAW DFT in our DFT code, in r²SCAN, PBEsol and LAK (the meta-GGA of Lebeda, Aschebrock and Kümmel), all on one structure. The junction's potential comes from a slab of 61 atoms, with about 15 Å or more of each crystal, k-points that span 38 Å or more, a Gaussian smearing of 0.1 eV and no search for lower electronic states. Each crystal's potential comes from a bulk run of its own. The plane waves fade out smoothly around 480 eV in r²SCAN, 360 eV in PBEsol and 570 eV in LAK. The conductance per area, G, is averaged over the electrons' energies at 300 K, with the atoms at rest, and is summed over 1,188 inequivalent k-points in r²SCAN, which the program refined. With G₁ and G₂ the perfect crystals' ballistic conductances, the specific resistance is 1/G − (1/G₁ + 1/G₂)/2, a formula that takes the arriving electrons' directions to be randomised. 1 fΩ m² is 10⁻¹⁵ Ω m². Those sizes and methods are of the cell with 7.04 guests per nm². The clean boundary has the same cutoffs, in its own repeat.", "structure_found_by": "The clean boundary is flat, ordered and at 0 K. 665 trials on interatomic potentials, ranked by the learned potential PET-MAD, proposed its forms, at the crystal's own composition. r²SCAN relaxed the best in a periodic bicrystal, whose boundaries are about 14 Å apart, and this is the lowest that ended soundly, or the simplest that ties with it. It was then set between two perfect crystals at r²SCAN's lattice, which were held at the offset of that bicrystal's grains, and r²SCAN relaxed the 21 Å between them again, in a slab with about 7 Å or more of each. At 1.76 guests per nm², a learned potential proposed the guest's sites, r²SCAN relaxed 3 of them, and the lowest sound one was taken. Each denser cell starts from that site in a smaller repeat, with no new search, so it needn't be the lowest form at its coverage, and whether it would form wasn't calculated. Every cell was relaxed as a bicrystal with guests at one of its two boundaries, whose grains could part and slide, and then between perfect crystals as the clean one was. The guests are an ordered array, and not a random one. The dilute guest had no moment over 0.1 μB, so no cell has spin.", "tests": "On 15 ordered grain boundaries in 11 conductors, 25 Å of each crystal in the slab changed the resistance by at most 0.5%. Relaxing a region about 10 Å thicker around each of those boundaries changed its resistance by at most 2%. As a second code, SIESTA with TBtrans repeated 200 of our smaller ordered boundaries in PBEsol, on the same structures and by the same formula. Of those, 95 had a guest, and 183 were drawn at random. It gave no result on 2 more. Our DFT code's whole resistance differed from SIESTA's by a median 1.3%, and by at most 20%. In seven null tests, in which the guest was the host's own atom in a shaken supercell, the resistance came within 1.5% of the clean boundary's, and our margin for a real change is twice that. Without the refined run, what the guests add in the main method moved by a median 0.2% of the clean boundary's resistance, and by at most 3%, in 51 cells of 19 cases. A null test at copper's coherent twin was then 3.6% off, so without that run the margin is 7% at a boundary that reflects under a tenth.", "lab_check": "We found no usable measurement of what a known amount of an impurity adds to a boundary's resistance. On elemental metals' clean boundaries this method missed its lab check, as in earlier studies, since real polycrystals resisted up to several times as much.", "the_dilute_site": {"about": "In r²SCAN, PBEsol and RPBE, on r²SCAN's structures, scaled to each method's lattice, at a fixed length and at 0 K. A negative energy favours the boundary over the guest's lowest such site in the bulk. In 20 tests, twice the area moved such an energy by about 0.04 eV on average (3 to 6% of the mean size), and by 0.2 eV at most. The lab check above isn't of these energies.", "sort": "in place of Al", "distance_from_the_boundary's_plane_A": 3.55, "segregation_energy_eV": {"r²SCAN": 0.01, "PBEsol": 0.01, "RPBE": 0.03}}, "by_coverage": [{"guests_per_nm2": 1.76, "guests'_spacing_along_their_rows_and_between_those_A": [8.1, 7.0], "doubts": ["Some of these results are doubtful; see the notes after them."], "results": {"r²SCAN": {"specific_resistance_fOhm_m2": 0.73, "conductance_per_fOhm_m2": 0.604, "perfect_crystal's_ballistic_conductance_per_fOhm_m2": 1.08, "percent_of_channels_reflected": 44.1, "program's_estimate_of_the_k_sum's_error_in_the_conductance_percent": 0.6}, "PBEsol": {"specific_resistance_fOhm_m2": 0.712, "conductance_per_fOhm_m2": 0.6119, "perfect_crystal's_ballistic_conductance_per_fOhm_m2": 1.08, "percent_of_channels_reflected": 43.6, "program's_estimate_of_the_k_sum's_error_in_the_conductance_percent": 0.7}, "LAK": {"specific_resistance_fOhm_m2": 0.75, "conductance_per_fOhm_m2": 0.5963, "perfect_crystal's_ballistic_conductance_per_fOhm_m2": 1.08, "percent_of_channels_reflected": 44.7, "program's_estimate_of_the_k_sum's_error_in_the_conductance_percent": 0.7}}, "clean_boundary's_specific_resistance_fOhm_m2": {"r²SCAN": 0.7, "PBEsol": 0.679, "LAK": 0.718}, "added_resistance_fOhm_m2": {"r²SCAN": 0.031, "PBEsol": 0.032, "LAK": 0.032}, "added_as_percent_of_the_clean": {"r²SCAN": 4, "PBEsol": 5, "LAK": 4}, "agreement": "All 3 methods with a value have it raise the resistance, by 4% to 5%.", "in_r²SCAN": {"guest's_neighbours_within_1.25_times_its_shortest_bonds_A": {"Ni": [2.37, 2.46, 2.47, 2.47, 2.47, 2.54, 2.55, 2.55], "Al": [2.8, 2.8, 2.8, 2.95, 2.95, 2.95]}, "widening_over_the_clean_boundary_A": -0.01, "grains'_slide_from_the_start_A": 0.0, "largest_change_in_a_distance_under_3.5_A_from_the_start_A": 0.0, "guest's_Bader_charge_e": 0.14}, "notes_on_the_results": {"doubts": ["In r²SCAN and PBEsol and LAK this cell or the clean one lacks the second, refined self-consistent run, so their difference is less sure."]}}, {"guests_per_nm2": 3.52, "guests'_spacing_along_their_rows_and_between_those_A": [4.0, 7.0], "doubts": ["Some of these results are doubtful; see the notes after them."], "results": {"r²SCAN": {"specific_resistance_fOhm_m2": 0.783, "conductance_per_fOhm_m2": 0.585, "perfect_crystal's_ballistic_conductance_per_fOhm_m2": 1.08, "percent_of_channels_reflected": 45.8, "program's_estimate_of_the_k_sum's_error_in_the_conductance_percent": 0.6}, "PBEsol": {"specific_resistance_fOhm_m2": 0.764, "conductance_per_fOhm_m2": 0.5926, "perfect_crystal's_ballistic_conductance_per_fOhm_m2": 1.08, "percent_of_channels_reflected": 45.3, "program's_estimate_of_the_k_sum's_error_in_the_conductance_percent": 0.6}, "LAK": {"specific_resistance_fOhm_m2": 0.805, "conductance_per_fOhm_m2": 0.5776, "perfect_crystal's_ballistic_conductance_per_fOhm_m2": 1.08, "percent_of_channels_reflected": 46.5, "program's_estimate_of_the_k_sum's_error_in_the_conductance_percent": 0.6}}, "clean_boundary's_specific_resistance_fOhm_m2": {"r²SCAN": 0.7, "PBEsol": 0.679, "LAK": 0.718}, "added_resistance_fOhm_m2": {"r²SCAN": 0.083, "PBEsol": 0.084, "LAK": 0.087}, "added_as_percent_of_the_clean": {"r²SCAN": 12, "PBEsol": 12, "LAK": 12}, "agreement": "All 3 methods with a value have it raise the resistance, by 12%.", "in_r²SCAN": {"guest's_neighbours_within_1.25_times_its_shortest_bonds_A": {"Ni": [2.36, 2.45, 2.46, 2.46, 2.46, 2.54, 2.54, 2.55], "Al": [2.81, 2.81, 2.81, 2.94, 2.94, 2.94]}, "widening_over_the_clean_boundary_A": -0.01, "grains'_slide_from_the_start_A": 0.01, "largest_change_in_a_distance_under_3.5_A_from_the_start_A": 0.05, "guest's_Bader_charge_e": 0.14}, "notes_on_the_results": {"doubts": ["In r²SCAN and PBEsol and LAK this cell or the clean one lacks the second, refined self-consistent run, so their difference is less sure."]}}, {"guests_per_nm2": 7.04, "guests'_spacing_along_their_rows_and_between_those_A": [4.0, 3.5], "doubts": ["Some of these results are doubtful; see the notes after them."], "results": {"r²SCAN": {"specific_resistance_fOhm_m2": 0.886, "conductance_per_fOhm_m2": 0.5516, "perfect_crystal's_ballistic_conductance_per_fOhm_m2": 1.08, "percent_of_channels_reflected": 48.9, "program's_estimate_of_the_k_sum's_error_in_the_conductance_percent": 0.5}, "PBEsol": {"specific_resistance_fOhm_m2": 0.866, "conductance_per_fOhm_m2": 0.559, "perfect_crystal's_ballistic_conductance_per_fOhm_m2": 1.08, "percent_of_channels_reflected": 48.4, "program's_estimate_of_the_k_sum's_error_in_the_conductance_percent": 0.5}, "LAK": {"specific_resistance_fOhm_m2": 0.918, "conductance_per_fOhm_m2": 0.5415, "perfect_crystal's_ballistic_conductance_per_fOhm_m2": 1.08, "percent_of_channels_reflected": 49.7, "program's_estimate_of_the_k_sum's_error_in_the_conductance_percent": 0.5}}, "clean_boundary's_specific_resistance_fOhm_m2": {"r²SCAN": 0.7, "PBEsol": 0.679, "LAK": 0.718}, "added_resistance_fOhm_m2": {"r²SCAN": 0.186, "PBEsol": 0.187, "LAK": 0.2}, "added_as_percent_of_the_clean": {"r²SCAN": 27, "PBEsol": 27, "LAK": 28}, "agreement": "All 3 methods with a value have it raise the resistance, by 27% to 28%.", "in_r²SCAN": {"guest's_neighbours_within_1.25_times_its_shortest_bonds_A": {"Ni": [2.36, 2.45, 2.45, 2.45, 2.45, 2.53, 2.53, 2.53], "Al": [2.81, 2.81, 2.81, 2.94, 2.94, 2.94]}, "widening_over_the_clean_boundary_A": 0.0, "grains'_slide_from_the_start_A": 0.02, "largest_change_in_a_distance_under_3.5_A_from_the_start_A": 0.05, "guest's_Bader_charge_e": 0.14}, "notes_on_the_results": {"doubts": ["In r²SCAN and PBEsol and LAK this cell or the clean one lacks the second, refined self-consistent run, so their difference is less sure."]}}], "the_boundary": {"about": "In r²SCAN, for the clean boundary in the periodic bicrystal. A bond joins unlike atoms within 3.1 Å. An atom is disturbed if its neighbours lie, as a root mean square, over a tenth of the shortest bond from their places in either grain.", "lattice_constants_A": [2.864, 2.864, 2.864], "energy_J_m2": 0.834, "excess_volume_A3_per_A2": 0.34, "repeat's_area_A2": 14.2, "the_boundary's_plane_is": "a mirror", "disturbed_atoms_per_nm2": 35.2, "net_bonds_missing_per_nm2": 14.1, "shortest_distances_A": {"bicrystal": {"Al–Al": 2.83, "Al–Ni": 2.34, "Ni–Ni": 2.36}, "bulk": {"Al–Al": 2.86, "Al–Ni": 2.48, "Ni–Ni": 2.86}}}, "structure_at_7.04_guests_per_nm2": {"guest's_place_among_the_atoms_between_counted_from_0": 8, "repeat_in_the_plane_A": [[4.05, 0.0, 0.0], [2.025, 3.5074, 0.0]], "lower_crystal": {"fills_the_heights_below_A": 3.063, "vectors_A": [[-2.025, 3.5074, 0.0], [-4.05, 0.0, 0.0], [-2.025, 1.1691, 1.6534]], "atoms_A": [["Ni", 3.04, 1.757, 4.303], ["Al", 3.04, 1.757, 6.783]]}, "atoms_between_A": [["Al", 5.066, 2.927, 3.47], ["Ni", 3.041, 1.758, 4.3], ["Al", 1.016, 0.589, 5.13], ["Ni", 5.067, 2.927, 5.947], ["Al", 3.042, 1.758, 6.791], ["Ni", 1.017, 0.589, 7.572], ["Al", 5.068, 2.928, 8.454], ["Ni", 3.043, 1.759, 9.277], ["Zn", 1.019, 0.59, 10.018], ["Ni", 5.07, 2.929, 10.99], ["Al", 3.045, 1.76, 11.796], ["Ni", 1.02, 0.591, 12.38], ["Al", 5.071, 2.93, 13.561], ["Ni", 1.022, 0.593, 14.738], ["Al", 3.047, 1.762, 15.324], ["Ni", 5.072, 2.931, 16.154], ["Al", 1.023, 0.593, 17.089], ["Ni", 3.048, 1.763, 17.846], ["Al", 5.074, 2.932, 18.689], ["Ni", 1.025, 0.594, 19.543], ["Al", 3.05, 1.763, 20.34], ["Ni", 5.075, 2.933, 21.184], ["Al", 1.025, 0.595, 22.005], ["Ni", 3.051, 1.764, 22.825], ["Al", 5.076, 2.934, 23.662]], "upper_crystal": {"fills_the_heights_above_A": 24.069, "vectors_A": [[2.025, -3.5074, 0.0], [4.05, 0.0, 0.0], [2.025, -1.1691, 1.6534]], "atoms_A": [["Ni", 3.052, 1.765, 17.869], ["Al", 3.052, 1.765, 20.349]]}}, "notes_on_the_results": {"doubts": ["In r²SCAN the guest hardly binds to this boundary, if at all, so it wouldn't gather there. Its site lies 3.5 Å from the plane, inside a grain."]}, "run_times": ["r²SCAN relaxation between two leads, in our DFT code, 2 runs (41 atoms): 14 to 99 s each on 16 vCPUs (AMD EPYC, Intel Xeon).", "r²SCAN relaxation of a bicrystal and its third vector, in our DFT code, 2 runs (128 atoms): 12 to 47 s each on 32 vCPUs (AMD EPYC).", "r²SCAN relaxation between two leads, in our DFT code, 2 runs (82 to 164 atoms): 110 to 147 s each on 32 vCPUs (AMD EPYC, Intel Xeon).", "r²SCAN transmission in our DFT code, 2 runs (122 to 244 atoms): 829 to 8,667 s each on 32 vCPUs (AMD EPYC, Intel Xeon).", "PBEsol transmission in our DFT code, 2 runs (122 to 244 atoms): 662 to 3,750 s each on 32 vCPUs (AMD EPYC, Intel Xeon).", "LAK transmission in our DFT code (244 atoms): 5,993 s on 32 vCPUs (Intel Xeon).", "r²SCAN transmission in our DFT code, 2 runs (61 atoms): 159 to 1,622 s each on 16 vCPUs (Intel Xeon, Intel Xeon 6975P-C).", "PBEsol transmission in our DFT code, 2 runs (61 atoms): 201 to 892 s each on 16 vCPUs (Intel Xeon).", "LAK transmission in our DFT code, 2 runs (61 atoms): 148 to 5,323 s each on 16 vCPUs (AMD EPYC, Intel Xeon).", "r²SCAN relaxation of a bicrystal and its third vector, in our DFT code, 4 runs (32 to 64 atoms): 16 to 47 s each on 16 vCPUs (AMD EPYC, Intel Xeon).", "LAK transmission in our DFT code (122 atoms): 107 s on one H100."]}